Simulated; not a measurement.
{"title": "Cl₂ breaking the last Si–Si back bond of (*Si)SiF₃, on Si(111), with one F on each top Si atom (after 2 F₂)", "sort": "cleavage of the last back bond", "process": "chemical etching, by neutral molecules or atoms in a vacuum, with no ions, light or solvent", "equation": "(*Si)SiF₃ + Cl₂(g) → *SiCl + SiClF₃(g)", "notation": "A star marks an atom that is bound to the rest of the solid, a dot a dangling bond, and (g) one molecule or atom in the gas.", "surface": "Si(111), with one F on each top Si atom. The surface had already been through (*Si)₃SiF + F₂(g) → (*Si)₂SiF₂ + *SiF. Then came (*Si)₂SiF₂ + F₂(g) → (*Si)SiF₃ + *SiF. Each earlier step gave the lowest such product that a search found, whatever its barrier. A freer search of one of those steps ended with another bond broken, and the search for this step didn't start from that form, whatever its energy.", "molecules": ["Cl₂, chlorine"], "series": [{"series": "A molecule breaks one of a surface atom's bonds (the proton's relay: none; the surface: Si(111), with one F on each top Si atom; the site: 1; the bond: to *Si (a back bond); the atom's end groups: F₃; the atom's bonds to the solid: 1; the earlier steps: 2 × F₂)", "what_changes": "the etchant", "here": "Cl₂"}, {"series": "A molecule breaks one of a surface atom's bonds (the etchant: Cl₂; the proton's relay: none; the atom's end groups: F₃; the atom's bonds to the solid: 1; the earlier steps: 2 × F₂; the kind of bond: one to the solid)", "what_changes": "the surface and its site", "here": "Si(111), with one F on each top Si atom; site 1; (*Si)SiF₃; bond to *Si (a back bond)"}, {"series": "A molecule breaks one of a surface atom's bonds (the etchant: Cl₂; the proton's relay: none; the surface: Si(111), with one F on each top Si atom; the site: 1; the atom's end groups at first: F; the kind of bond: one to the solid; the earlier steps' gas: F₂)", "what_changes": "the number of earlier steps on that atom", "here": "2, (*Si)SiF₃, bond to *Si (a back bond)"}], "method": {"slab": "The slab was cut from the bulk crystal, with 3 bilayers and an H-capped back. The lowest bilayer and its H are held. For this record DFT relaxed all but the 27 held atoms of the slab's 76 (Si₅₄H₉F₁₃), in a periodic cell of 11.53 by 11.53 Å at 120° (1.15 nm²) that is 25 Å high. The cell's sides and the held atoms' places were set beforehand, with our DFT code, another plane-wave PAW code.", "dft": "Plane-wave PAW DFT in VASP 6.6.1, with a cutoff of 500 eV, a 2×2 mesh of k-points shifted from Γ by 0.5 and 0.5 of a step, Gaussian smearing of 0.01 eV and a dipole correction. Each gas is one molecule in a box, at the same cutoff. The PAW datasets are VASP's Cl_h, F_GW_new, H_GW and Si, whose projectors are applied in real space on slabs. Structures were converged on r²SCAN+rVV10's own forces, to 0.03 eV/Å unless a doubt says otherwise, by our optimiser, in which a learned potential only chooses the next point. Each energy is then a single point from a fresh start, with its total moment held at a whole number. Where a closed shell on a slab had orbitals that polarise easily, or a narrow gap, a start with opposed moments was tried too, and a triplet if that won, if the gap was narrow or, in r²SCAN+rVV10, if one atom had filled and empty levels close together. A molecule with a small gap was tried at other total moments. Other methods began from r²SCAN+rVV10's moments, and on a slab kept an open shell's total. The lowest state is given, and that search can miss a lower one. The values in HSE06-D3(BJ), rev-vdW-DF2 and RPBE are such single points on r²SCAN+rVV10's structures, and not those methods' own minima or saddles. RPBE has no dispersion term, so can put a state that dispersion binds, as it does a large adsorbed molecule, far too high. Short launches in RPBE start each run, seed its spins, and print the charges of r²SCAN+rVV10's orbitals, which they then hold still. Their energies and forces, of which VASP can warn, aren't used. HSE06's exact exchange is on VASP's coarser grid (PRECFOCK = Fast), which by an estimate puts about 1% of such cases off by 0.02 to 0.05 eV, or over 10% of a small value.", "search": "Paths were searched with the potential PET-MAD (PET-MAD-S 1.6, learned from r²SCAN without spin), with D3(BJ) added. From 1 choice of reacting atoms it relaxed 80 poses with the bonds half made, tried to climb from 16 of them to saddles, and drove the bonds from 26 other starts, and found 0 paths. A path, or another reaction altogether, may exist. Beside those counts, a second search from 37 new starts, with another learned potential, offered DFT no further path. Paths that begin after some other reaction were refused. That was so for 28 of the first search's tries, so another reaction may come first. The lowest product was also sought by a second search, from new starts. A further try sought open lines along which to lead the etchant to the bond, but none looked promising in PET-MAD, so DFT followed none.", "zero_point_terms": "They are harmonic, from the vibrations of 10 atoms at and around the reacting bonds, with all the others held. DFT's are from central differences of 0.03 Å, which soften the turning of an X–H, so that a free H₂'s or HF's reads up to about 200i cm⁻¹. "}, "known_errors": ["Where 17 saddles from the same search were set against experiments, mostly for small molecules on silicon and metals, r²SCAN+rVV10's energy from the gas was off by 0.38 eV on average (70% of their mean size), and too low in 16. Against seven measured activation energies of eliminations from silanes, halodisilanes and germanes in the gas, r²SCAN+rVV10 with zero-point terms was off by 0.18 eV on average (8%), and missed our mark on the changes between like reactions (0.28 eV off, or about 100% of their mean size). On those molecules ωB97M-V (7%) and CCSD(T) (5%) met our marks. The highest step of one atom's removal didn't predict the measured activation energies of eight whole etches of Si and SiO₂, and missed our mark. Three of those, all by halogens or their atoms, had a stage for which no path to a stable product was found, and the other five were off by 0.8 eV on average (about 80%). These checks, and any counts of repeated searches, are from calculations in our DFT code, another code. The quickest 26 of 28 steps that were searched afresh in both codes had the same sort of outcome, though in one a search found only a part of the path. Their r²SCAN+rVV10 barriers and other energies differed by a mean 0.018 eV (under 2%), and by at most 0.05 eV but for two reaction energies (0.13 and 0.28 eV), whose searches probably found different products. The other 2 weren't compared.", "In a random 44 steps with a whole barrier, a harder search from another seed moved that by a mean 0.04 eV (3%), and lowered no highest saddle by over 0.05 eV, but in two it found only a barrier 0.3 or 0.5 eV (5 or 48%) higher. Of eight with a partial or stray path, it lowered one by 1.05 eV (75% of those barriers' mean). Of 11 with no barrier, it gave a saddle in one. ", "Energies are electronic ones, extrapolated to no smearing, with no zero-point, thermal or entropy terms and no spin–orbit coupling. They hold for this slab and coverage, and the slab's size wasn't varied for this case.", "A surface that earlier steps prepared may not be in its lowest form. ", "The earlier steps leave the group in a pit, where its neighbours' new atoms can press on it, and its leaving relieves that strain. "], "doubts": ["In this step both of the molecule's halves form new bonds. A step in which one atom is taken and the rest escapes as a radical wasn't searched, and may be easier.", "The full, ordered layer is an idealised ending.", "In the surface before the step F74 lies 2.4 Å under Si46, where it may not get directly from the gas."], "reacting_bonds": {"mechanism_searched": "The reacting Si atom gains Cl, and the Si atom from which it parts gains Cl.", "where_the_product's_search_began": "directly", "bonds_to_form": ["Si46–Cl77", "Si43–Cl78"], "bonds_to_break": ["Cl77–Cl78", "Si46–Si43"]}, "outcome": "No path for this step was found, so the barrier is unknown. The search ended thus: “The search with the potential found no path.” The product is the lowest that a separate search with the potential found, relaxed by DFT.", "values": [{"quantity": "barrier", "definition": "No path was found.", "eV": null}, {"quantity": "reaction energy", "definition": "The energy of the products apart less that of the reactants apart. It's negative where the step releases energy.", "eV": {"r²SCAN+rVV10": -3.43, "HSE06-D3(BJ)": -3.37, "rev-vdW-DF2": -3.22, "RPBE": -3.47}, "agreement": "The slab's 3 methods with dispersion agree on the sign, and span 0.21 eV, or 6% of r²SCAN+rVV10's value. RPBE, without dispersion, has the same sign as r²SCAN+rVV10.", "zero_point_term_to_add_eV": {"r²SCAN+rVV10": 0.02}}], "states": {"about": "All of these are r²SCAN+rVV10's, unless a key names another method. An atom's number is its place in the cell, and a bonded neighbour is any atom within about 1.3 times the sum of the covalent radii, which at a saddle can be a mere contact. A slab's gap and edges are those of the whole thin slab at its k-points, surface states and underside included, so they aren't the material's own. Those points omit Γ, so they can overstate even the slab's gap, and serve only to compare states. Where a molecule has no bound empty level, its LUMO is a state of its box. The dipole is the whole cell's, and is positive where its positive end is on top. Bader's charges are left out where their basins were doubtful, and on a slab with covalent bonds between like atoms, where their signs can mislead. Hirshfeld's are on another scale, and are usually several times smaller. ", "in_order": [{"state": "the surface before the step", "is": "a minimum", "lengths_Å": {"Si46–Si43": 2.36}, "bonded_neighbours_Å": {"Si43": "Si52 2.34, Si47 2.34, Si46 2.36, Si28 2.47", "Si46": "F64 1.58, F75 1.58, F73 1.58, Si43 2.36"}, "hirshfeld_charges_e": {"Si43": 0.0, "Si46": 0.47}, "gap_eV": {"r²SCAN+rVV10": 1.5, "HSE06-D3(BJ)": 1.94}, "band_edges_from_the_vacuum_eV": {"r²SCAN+rVV10": {"highest_filled": -7.05, "lowest_empty": -5.55}, "HSE06-D3(BJ)": {"highest_filled": -7.43, "lowest_empty": -5.49}}, "dipole_e_Å": -1.27}, {"state": "the arriving gas", "is": "a molecule of Cl₂", "lengths_Å": {"Cl77–Cl78": 1.99}, "bonded_neighbours_Å": {"Cl77": "Cl78 1.99", "Cl78": "Cl77 1.99"}, "hirshfeld_charges_e": {"Cl77": 0.0, "Cl78": 0.0}, "homo_lumo_gap_eV": {"r²SCAN+rVV10": 3.5, "HSE06-D3(BJ)": 4.8}}, {"state": "the surface after the step", "is": "a minimum", "lengths_Å": {"Si43–Cl78": 2.11}, "bonded_neighbours_Å": {"Si43": "Cl78 2.11, Si52 2.32, Si47 2.33, Si28 2.47", "Cl78": "Si43 2.11"}, "hirshfeld_charges_e": {"Si43": 0.1, "Cl78": -0.03}, "gap_eV": {"r²SCAN+rVV10": 1.5, "HSE06-D3(BJ)": 1.93}, "band_edges_from_the_vacuum_eV": {"r²SCAN+rVV10": {"highest_filled": -6.87, "lowest_empty": -5.37}, "HSE06-D3(BJ)": {"highest_filled": -7.23, "lowest_empty": -5.3}}, "dipole_e_Å": -1.15}, {"state": "the leaving gas", "is": "a molecule of SiClF₃", "lengths_Å": {"Si46–Cl77": 2.0}, "bonded_neighbours_Å": {"Si46": "F73 1.57, F75 1.57, F64 1.57, Cl77 2.00", "Cl77": "Si46 2.00"}, "hirshfeld_charges_e": {"Si46": 0.6, "Cl77": -0.06}, "homo_lumo_gap_eV": {"r²SCAN+rVV10": 8.68, "HSE06-D3(BJ)": 9.21}}]}, "structures": {"about": "Positions in Å of the reacting groups and the atoms that hold them, with the vacuum along +z. The minima and saddles are r²SCAN+rVV10's. The slab is periodic in its plane, so two bonded atoms may be printed a cell apart.", "the surface before the step": "Si28 1.94 5.50 11.59; Si43 1.68 5.53 14.05; Si46 2.71 4.87 16.08; Si47 1.87 7.80 14.55; Si52 -0.33 4.47 14.55; F64 1.82 5.61 17.15; F73 4.18 5.42 16.30; F75 2.65 3.35 16.49", "the surface after the step": "Si28 1.96 5.48 11.59; Si43 1.68 5.56 14.04; Si47 2.00 7.80 14.59; Si52 -0.36 4.55 14.52; Cl78 2.45 4.40 15.64"}, "run_times": ["search for the lowest product with the learned potential PET-MAD and D3(BJ), 4 runs (74 to 78 atoms): 144 to 236 s each on 16 vCPUs (AMD EPYC, Intel Xeon).", "r²SCAN+rVV10 relaxation in VASP, with the learned potential PET-MAD choosing the steps (72 atoms): 575 s on 16 vCPUs (AMD EPYC).", "r²SCAN+rVV10 single point in VASP, after a rough start in RPBE, 20 runs (72 to 78 atoms): 250 to 1,158 s each on 32 vCPUs (AMD EPYC, Intel Xeon).", "r²SCAN+rVV10 relaxation of a molecule in VASP, with the learned potential PET-MAD choosing the steps, 4 runs (2 to 5 atoms): 92 to 207 s each on 8 vCPUs (AMD EPYC, Intel Xeon).", "r²SCAN+rVV10 single point of a molecule in VASP, after a rough start in RPBE, 4 runs (2 to 5 atoms): 95 to 130 s each on 8 vCPUs (AMD EPYC).", "r²SCAN+rVV10 relaxation in VASP, with the learned potential PET-MAD choosing the steps, 16 runs (73 to 78 atoms): 238 to 1,035 s each on 32 vCPUs (AMD EPYC, Intel Xeon).", "relaxations with the learned potential PET-MAD and D3(BJ) (76 atoms): 136 s on 8 vCPUs (AMD EPYC).", "search for the step's paths with the learned potential PET-MAD and D3(BJ), 2 runs (78 atoms): 1,213 to 3,902 s each on 16 vCPUs (Intel Xeon).", "starts for a second search with the learned potential PET-MAD and D3(BJ), 2 runs (78 atoms): 132 to 272 s each on 8 vCPUs (AMD EPYC, Intel Xeon).", "searches for saddles and their ends with a learned potential, and not DFT, 2 runs (78 atoms): 51 to 161 s each on one shared H100.", "first guesses at the step's saddles with the learned potential PET-MAD and D3(BJ) (78 atoms): 216 s on 16 vCPUs (AMD EPYC).", "relaxations with a learned potential, and not DFT (73 atoms): 26 s on one shared H100.", "checks of the proposed structures with the learned potential PET-MAD and D3(BJ) (78 atoms): 36 s on 8 vCPUs (Intel Xeon).", "rev-vdW-DF2 single point of a molecule in VASP, after a rough start in RPBE, 2 runs (2 to 5 atoms): 38 to 137 s each on 8 vCPUs (AMD EPYC, Intel Xeon).", "RPBE single point of a molecule in VASP, after a rough start in RPBE, 2 runs (2 to 5 atoms): 17 to 50 s each on 8 vCPUs (AMD EPYC).", "HSE06-D3(BJ) single point of a molecule in VASP, after a rough start in RPBE, 2 runs (2 to 5 atoms): 25 to 31 s each on 8 vCPUs (AMD EPYC).", "rev-vdW-DF2 single point in VASP, after a rough start in RPBE, 6 runs (73 to 78 atoms): 208 to 876 s each on 16 vCPUs (AMD EPYC, Intel Xeon).", "RPBE single point in VASP, after a rough start in RPBE, 6 runs (73 to 78 atoms): 171 to 448 s each on 16 vCPUs (AMD EPYC, Intel Xeon).", "HSE06-D3(BJ) single point in VASP, after a rough start in RPBE, 6 runs (73 to 78 atoms): 676 to 37,775 s each on 32 vCPUs (AMD EPYC, Intel Xeon).", "r²SCAN+rVV10 force constants by finite differences in VASP, 6 runs (73 to 78 atoms): 2,362 to 8,728 s each on 32 vCPUs (AMD EPYC).", "r²SCAN+rVV10 force constants by finite differences in VASP, 2 runs (2 to 5 atoms): 271 to 961 s each on 8 vCPUs (AMD EPYC, Intel Xeon).", "r²SCAN+rVV10 search for saddles and their ends in VASP, with the learned potential PET-MAD choosing the steps (78 atoms): 8,038 s on 32 vCPUs (Intel Xeon).", "search for open lines to the bond with the learned potential PET-MAD and D3(BJ) (78 atoms): 445 s on 16 vCPUs (AMD EPYC)."]}